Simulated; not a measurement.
{"material": "CuPd(110) on YVO₄(100) (zircon structure)", "family": "metal films on oxides and halides", "design": {"metal": "CuPd(110)", "substrate": "YVO4(100)"}, "interface": "CuPd(110) on YVO₄(100) (zircon structure)", "metal_structure": "caesium chloride", "model": "A clean film on a clean face, at 0 K. It is strained to a common cell with at least six of its atoms to a layer, and never to a smaller one or a multiple of that, even where the two lattices match, so it usually meets the face at many different sites. The work of adhesion is the work to part them, or twice the metal's surface energy if that is less. The contact angle follows from it by the Young–Dupré equation.", "method": "r²SCAN+rVV10 with PAW at 450 eV, in the DFT code. The learned potential PET-MAD searched for the face's reconstruction and the film's placing, and DFT relaxed the lowest that it found, with the ceramic's lower half held and the film's outer layers rigid. There is no dipole correction. Each material's crystal and surface energy, and an insulator's band edges, were calculated once beforehand, and aren't among this design's timed runs.", "check_against_measurements": {"summary": "The work of adhesion was compared with published wetting, mostly read at second hand (Harding 1970, Ogino 1973, Li 1992, Gladkikh 2015, and others). Nearly all is of liquid drops, whose works were divided by 0.78, the median ratio of the liquids' measured tensions to the calculated surface energies. On 46 pairs, changes were 0.73 J/m² off, against 0.84 for predicting none, but changes of substrate alone were no better than predicting none, and Fe, Co and Ni on silica came out about 1 J/m² too low. So the least change is supported only for a change of metal. A single contact angle, fitted to all pairs, does better, at 0.60. Pairs that reacted in the laboratory were left out, though some are allowed here, such as Ti on MgO. The angle was not scored, and the height and the barrier are unchecked. Three pairs that were found later, on Y₂O₃ and BaTiO₃, were missed by 0.4 to 0.6 J/m², and leave those figures nearly as they are. Only 16 of the listed crystals were compared, so the rest are unchecked, as are films of Sb, Bi and compounds.", "properties": {"work of adhesion": {"bar": "missed, with an error in a change of 0.73 J/m² where at most 0.45 was allowed, and 73% of signs right where 80% were needed", "least_change_taken_as_resolved": "0.8 J/m²"}}, "failed": {"a work of adhesion's change between two substrates": "an error in a change of 0.68 J/m², against a bar of 0.45 and 0.60 for predicting no change"}}, "warnings": ["A barrier below about 1 eV may be no barrier at all, since r²SCAN's Fermi level stops near its own conduction edge, which lies up to 0.8 eV below HSE06's.", "There is no Hubbard U, and no spin unless the metal is a magnet, so electrons that pass to the oxide's cations are poorly described.", "The film is perfectly ordered, and none of its elements is let gather at a face. Its contact angle is only formal."], "work_of_adhesion_J_per_m2": 0.9, "work_to_part_J_per_m2": 0.9, "work_to_part_before_sides_relax_J_per_m2": 1.01, "work_to_part_by_PET_MAD_J_per_m2": 0.65, "contact_angle_degrees": 123, "metal_surface_energy_J_per_m2": 1.95, "ceramic_surface_energy_mean_of_both_faces_J_per_m2": 0.79, "first_layer_above_highest_ceramic_atom_angstrom": 1.82, "first_layer_to_nearest_ceramic_atom": {"Cu–O": {"least_angstrom": 1.92, "mean_angstrom": 2.67}, "Cu–Y": {"least_angstrom": 3.38, "mean_angstrom": 3.59}, "Cu–V": {"least_angstrom": 3.47, "mean_angstrom": 3.64}, "Pd–O": {"least_angstrom": 2.18, "mean_angstrom": 2.71}, "Pd–Y": {"least_angstrom": 3.15, "mean_angstrom": 3.77}, "Pd–V": {"least_angstrom": 3.19, "mean_angstrom": 3.78}}, "in_the_top_angstrom_of_a_cell_of_the_bare_face": "2 O", "area_angstrom2": 89.1, "film_principal_strains": [0.0655, -0.0395], "angle_as_laid_between_film_shortest_in_plane_bond_and_face_shortest_repeat_degrees": 34.2, "k_mesh": [3, 3, 1], "electron_barrier_with_HSE06_edges_eV": 0.63, "ceramic_HSE06_gap_on_its_mesh_eV": 4.5, "barrier_range_over_the_middle_atoms_eV": 0.17, "barrier_definition": "The bulk's HSE06 conduction edge, lined up on the electrostatic potential at the slab's middle atoms, less the slab's r²SCAN+rVV10 Fermi level. The range is the span of those atoms' line-ups. That span is between single sites of a thin, relaxed slab, and isn't the mean's error. In 173 test designs the innermost atoms alone moved the mean by at most about 0.25 eV.", "bulk_HSE06_and_r2SCAN_edges_seconds_on_16_CPUs": 278, "crystals": ["YVO₄ is indexed in I41/amd, with a = 7.105 Å, c = 6.272 Å, as DFT relaxed it. It started from the Crystallography Open Database's entry 9009764, which PET-MAD relaxed first.", "CuPd is indexed in Pm-3m, with a = 2.966 Å, as DFT relaxed it. It started from the Crystallography Open Database's entry 9008813, which PET-MAD relaxed first."], "structure_relaxed_by_PET_MAD": {"cell_angstrom": [[6.272, 7.105, 0.0], [-6.272, 7.105, 0.0], [0.0, 0.0, 28.861]], "elements": ["O", "O", "O", "O", "Y", "Y", "Y", "Y", "V", "V", "O", "O", "V", "V", "O", "O", "O", "O", "O", "O", "O", "O", "O", "O", "O", "O", "O", "O", "Y", "Y", "Y", "Y", "V", "V", "V", "V", "O", "O", "O", "O", "O", "O", "O", "O", "O", "O", "O", "O", "O", "O", "O", "O", "Y", "Y", "Y", "Y", "V", "V", "V", "V", "O", "O", "O", "O", "O", "O", "O", "O", "O", "O", "O", "O", "Pd", "Pd", "Pd", "Pd", "Pd", "Pd", "Pd", "Cu", "Cu", "Cu", "Cu", "Cu", "Cu", "Cu", "Pd", "Pd", "Pd", "Pd", "Pd", "Pd", "Pd", "Cu", "Cu", "Cu", "Cu", "Cu", "Cu", "Cu", "Pd", "Pd", "Pd", "Pd", "Pd", "Pd", "Pd", "Cu", "Cu", "Cu", "Cu", "Cu", "Cu", "Cu", "Pd", "Pd", "Pd", "Pd", "Pd", "Pd", "Pd", "Cu", "Cu", "Cu", "Cu", "Cu", "Cu", "Cu"], "positions_angstrom": [[-1.967, 7.109, 5.5], [4.305, 7.109, 5.5], [-2.737, 10.658, 5.5], [-2.737, 3.553, 5.5], [1.607, 3.552, 6.821], [1.607, 10.657, 6.821], [6.233, 7.105, 6.82], [-0.039, 7.105, 6.82], [-3.121, 7.105, 6.69], [3.151, 7.105, 6.69], [2.008, 5.805, 6.63], [-4.264, 5.805, 6.63], [-1.582, 10.659, 6.689], [-1.582, 3.554, 6.689], [-4.265, 8.405, 6.636], [2.007, 8.405, 6.636], [-0.437, 9.358, 6.631], [-0.437, 2.254, 6.631], [-0.438, 11.959, 6.63], [-0.438, 4.854, 6.63], [-2.064, 7.101, 8.069], [4.208, 7.101, 8.069], [-2.638, 10.658, 8.068], [-2.638, 3.553, 8.068], [-5.8, 7.104, 9.008], [0.472, 7.104, 9.008], [1.096, 3.552, 9.008], [1.096, 10.657, 9.008], [-1.568, 7.105, 10.316], [4.704, 7.105, 10.316], [3.136, 3.552, 10.316], [-3.136, 3.552, 10.316], [-0.0, 3.552, 10.316], [-0.0, 10.657, 10.316], [-4.704, 7.105, 10.316], [1.568, 7.105, 10.316], [-1.09, 11.968, 10.316], [-1.09, 4.863, 10.316], [2.658, 5.794, 10.316], [-3.614, 5.794, 10.316], [-1.09, 9.346, 10.316], [-1.09, 2.241, 10.316], [-3.614, 8.416, 10.316], [2.658, 8.416, 10.316], [1.089, 3.548, 11.65], [1.098, 10.656, 11.644], [-5.795, 7.11, 11.65], [0.468, 7.106, 11.643], [-2.652, 10.653, 12.576], [-2.636, 3.527, 12.582], [-2.057, 7.107, 12.614], [4.219, 7.11, 12.611], [1.564, 3.545, 13.835], [1.558, 10.651, 13.836], [6.283, 7.092, 13.854], [0.007, 7.108, 13.827], [-3.118, 7.112, 13.952], [3.139, 7.082, 13.932], [-1.568, 10.652, 13.896], [-1.578, 3.554, 13.919], [-4.236, 8.412, 13.96], [2.038, 8.404, 13.962], [-0.452, 9.344, 13.915], [-0.468, 2.239, 13.984], [2.019, 5.788, 13.911], [-4.223, 5.798, 13.948], [-0.448, 11.96, 13.922], [-0.472, 4.866, 13.934], [-1.952, 7.135, 15.225], [4.272, 7.005, 15.227], [-2.721, 10.646, 15.158], [-2.756, 3.583, 15.16], [5.543, 12.452, 17.058], [3.714, 8.422, 17.097], [1.927, 18.612, 17.043], [2.771, 13.528, 17.081], [0.984, 9.446, 17.024], [0.167, 14.54, 17.078], [4.607, 17.577, 17.068], [5.099, 15.022, 16.961], [3.231, 10.987, 17.033], [7.712, 14.049, 17.043], [2.325, 16.081, 17.061], [0.591, 12.008, 17.018], [6.08, 9.963, 17.041], [-2.009, 13.032, 16.985], [6.286, 14.216, 19.15], [4.515, 10.15, 19.129], [2.735, 6.104, 19.133], [3.631, 15.232, 19.142], [1.829, 11.159, 19.136], [0.924, 16.23, 19.187], [-0.874, 12.171, 19.145], [4.036, 12.657, 19.138], [2.228, 8.611, 19.134], [6.741, 11.651, 19.137], [1.349, 13.661, 19.156], [-0.456, 9.621, 19.125], [-1.342, 14.682, 19.161], [3.124, 17.737, 19.151], [5.506, 12.469, 21.263], [3.714, 8.41, 21.263], [1.922, 18.559, 21.263], [2.818, 13.484, 21.263], [1.026, 9.425, 21.263], [0.13, 14.499, 21.263], [4.61, 17.544, 21.263], [5.058, 15.007, 21.263], [3.266, 10.947, 21.263], [7.746, 13.992, 21.263], [2.37, 16.022, 21.263], [0.578, 11.962, 21.263], [5.954, 9.932, 21.263], [-2.11, 12.977, 21.263], [6.402, 14.499, 23.361], [4.61, 10.44, 23.361], [2.818, 6.38, 23.361], [3.714, 15.514, 23.361], [1.922, 11.454, 23.361], [1.026, 16.529, 23.361], [-0.766, 12.469, 23.361], [4.162, 12.977, 23.361], [2.37, 8.917, 23.361], [6.85, 11.962, 23.361], [1.474, 13.992, 23.361], [-0.318, 9.932, 23.361], [-1.214, 15.007, 23.361], [3.266, 18.052, 23.361]]}, "structure_relaxed_by_DFT": {"cell_angstrom": [[6.272, 7.105, 0.0], [-6.272, 7.105, 0.0], [0.0, 0.0, 28.861]], "elements": ["O", "O", "O", "O", "Y", "Y", "Y", "Y", "V", "V", "O", "O", "V", "V", "O", "O", "O", "O", "O", "O", "O", "O", "O", "O", "O", "O", "O", "O", "Y", "Y", "Y", "Y", "V", "V", "V", "V", "O", "O", "O", "O", "O", "O", "O", "O", "O", "O", "O", "O", "O", "O", "O", "O", "Y", "Y", "Y", "Y", "V", "V", "V", "V", "O", "O", "O", "O", "O", "O", "O", "O", "O", "O", "O", "O", "Pd", "Pd", "Pd", "Pd", "Pd", "Pd", "Pd", "Cu", "Cu", "Cu", "Cu", "Cu", "Cu", "Cu", "Pd", "Pd", "Pd", "Pd", "Pd", "Pd", "Pd", "Cu", "Cu", "Cu", "Cu", "Cu", "Cu", "Cu", "Pd", "Pd", "Pd", "Pd", "Pd", "Pd", "Pd", "Cu", "Cu", "Cu", "Cu", "Cu", "Cu", "Cu", "Pd", "Pd", "Pd", "Pd", "Pd", "Pd", "Pd", "Cu", "Cu", "Cu", "Cu", "Cu", "Cu", "Cu"], "positions_angstrom": [[-1.967, 7.109, 5.5], [4.305, 7.109, 5.5], [-2.737, 10.658, 5.5], [-2.737, 3.553, 5.5], [1.607, 3.552, 6.821], [1.607, 10.657, 6.821], [6.233, 7.105, 6.82], [-0.039, 7.105, 6.82], [-3.121, 7.105, 6.69], [3.151, 7.105, 6.69], [2.008, 5.805, 6.63], [-4.264, 5.805, 6.63], [-1.582, 10.659, 6.689], [-1.582, 3.554, 6.689], [-4.265, 8.405, 6.636], [2.007, 8.405, 6.636], [-0.437, 9.358, 6.631], [-0.437, 2.254, 6.631], [-0.438, 11.959, 6.63], [-0.438, 4.854, 6.63], [-2.064, 7.101, 8.069], [4.208, 7.101, 8.069], [-2.638, 10.658, 8.068], [-2.638, 3.553, 8.068], [-5.8, 7.104, 9.008], [0.472, 7.104, 9.008], [1.096, 3.552, 9.008], [1.096, 10.657, 9.008], [-1.568, 7.105, 10.316], [4.704, 7.105, 10.316], [3.136, 3.552, 10.316], [-3.136, 3.552, 10.316], [0.0, 3.552, 10.316], [0.0, 10.657, 10.316], [-4.704, 7.105, 10.316], [1.568, 7.105, 10.316], [-1.09, 11.968, 10.316], [-1.09, 4.863, 10.316], [2.658, 5.794, 10.316], [-3.614, 5.794, 10.316], [-1.09, 9.346, 10.316], [-1.09, 2.241, 10.316], [-3.614, 8.416, 10.316], [2.658, 8.416, 10.316], [1.078, 3.549, 11.639], [1.093, 10.66, 11.628], [-5.78, 7.108, 11.642], [0.478, 7.107, 11.63], [-2.664, 10.676, 12.529], [-2.648, 3.54, 12.534], [-2.038, 7.114, 12.564], [4.254, 7.117, 12.567], [1.572, 3.557, 13.862], [1.569, 10.662, 13.847], [6.292, 7.102, 13.892], [0.021, 7.116, 13.849], [-3.104, 7.124, 13.903], [3.153, 7.091, 13.877], [-1.56, 10.66, 13.842], [-1.575, 3.562, 13.865], [-4.227, 8.424, 13.914], [2.052, 8.417, 13.908], [-0.449, 9.344, 13.839], [-0.468, 2.245, 13.943], [2.025, 5.797, 13.857], [-4.209, 5.802, 13.907], [-0.44, 11.972, 13.889], [-0.468, 4.877, 13.888], [-1.943, 7.167, 15.169], [4.258, 7.0, 15.182], [-2.706, 10.647, 15.1], [-2.731, 3.586, 15.113], [5.522, 12.39, 17.016], [3.7, 8.393, 17.041], [1.907, 18.589, 16.992], [2.737, 13.485, 17.019], [0.964, 9.406, 16.982], [0.159, 14.496, 17.026], [4.586, 17.527, 17.018], [5.086, 14.944, 16.925], [3.18, 10.945, 16.98], [7.674, 14.008, 17.013], [2.285, 16.056, 17.038], [0.568, 11.954, 16.986], [6.076, 9.904, 17.005], [-2.008, 13.0, 16.936], [6.286, 14.249, 19.097], [4.52, 10.181, 19.063], [2.745, 6.118, 19.069], [3.635, 15.249, 19.074], [1.83, 11.178, 19.09], [0.927, 16.254, 19.146], [-0.871, 12.204, 19.09], [4.033, 12.684, 19.087], [2.247, 8.628, 19.092], [6.754, 11.684, 19.09], [1.364, 13.684, 19.112], [-0.456, 9.657, 19.083], [-1.337, 14.72, 19.114], [3.137, 17.754, 19.108], [5.503, 12.475, 21.2], [3.711, 8.416, 21.2], [1.919, 18.565, 21.2], [2.815, 13.49, 21.2], [1.023, 9.43, 21.2], [0.127, 14.505, 21.2], [4.607, 17.55, 21.2], [5.055, 15.013, 21.2], [3.263, 10.953, 21.2], [7.743, 13.998, 21.2], [2.367, 16.028, 21.2], [0.575, 11.968, 21.2], [5.951, 9.938, 21.2], [-2.113, 12.983, 21.2], [6.399, 14.505, 23.297], [4.607, 10.445, 23.297], [2.815, 6.386, 23.297], [3.711, 15.52, 23.297], [1.919, 11.46, 23.297], [1.023, 16.535, 23.297], [-0.769, 12.475, 23.297], [4.159, 12.983, 23.297], [2.367, 8.923, 23.297], [6.847, 11.968, 23.297], [1.471, 13.998, 23.297], [-0.321, 9.938, 23.297], [-1.217, 15.013, 23.297], [3.263, 18.058, 23.297]]}, "run_times": ["search of a film's placings with PET-MAD (128 atoms): 137 s on 16 vCPUs (AMD EPYC).", "r²SCAN+rVV10 relaxation of a slab, 5 runs (56 to 128 atoms): 33 to 382 s each on 16 vCPUs (AMD EPYC, Intel Xeon).", "r²SCAN+rVV10 levels of a slab (128 atoms): 164 s on 16 vCPUs (AMD EPYC)."]}